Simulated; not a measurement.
{"formula": "PbZrO3", "space_group": "I4/mcm", "property": "surface energy and band edges", "of": {"face": "(1 0 1)", "termination": "half a plane of PbO, with O at 0.26 Å beneath it as cut"}, "method": {"name": "r²SCAN on a slab", "program": "dft"}, "notes": ["The cut leaves half of one plane on each side, and a face that ends in a whole plane can have very different values.", "The cut breaks 13.5 Pb–O (2.64 to 2.90 Å) and 10.1 Zr–O (2.10 Å) bonds per nm², for the two new faces together.", "The slab is bare and stoichiometric. A learned potential (PET-OMat) chose its cut and starting positions, from which r²SCAN relaxed it, with its middle held.", "The values leave out spin–orbit coupling.", "The remaining notes are on the crystal's structure and ground state.", "The gap in r²SCAN is typically 20 to 30% too narrow, by our tests.", "With spin–orbit coupling a gap in r²SCAN is usually too narrow, so it needn't be nearer the real one than the gap without."], "caution": "Some of these results are doubtful; see the notes after them.", "values": {"surface_energy_J_per_m2": null, "ionisation_energy_eV": null, "electron_affinity_eV": null}, "structure": {"cell": {"a": 5.807, "c": 8.388}, "sites": [["Pb", "4b", 0, 0.5, 0.25], ["Zr", "4c", 0, 0, 0], ["O", "4a", 0, 0, 0.25], ["O", "8h", 0.1956, 0.6956, 0]], "relaxed_in": "r²SCAN", "starting_structure": "a calculated one from the Open Quantum Materials Database", "slab": {"atoms": 100, "thickness_A": 23.9, "surface_cell": {"a": 5.81, "b": 10.2, "gamma": 90.0}}}, "ground_state": {"method": "r²SCAN", "program": "dft", "energy_above_hull_meV_per_atom": 56, "magnetic_order": "none"}, "notes_on_the_results": {"notes": ["More than 3.5 Å below the face, neighbouring atoms move 0.8 Å against each other as the slab relaxes, so it may no longer be a piece of this crystal. So its figures are unreliable, and none is given as a value.", "The remaining notes are on the crystal's structure and ground state.", "Another structure of this formula, a measured one (COD 2003071) in space group Pbam, lies 22 meV per atom below the crystal."], "on_the_method": {"known_error": "None applies, since it gives no value."}}, "run_times": {"this_property": ["The learned potential PET-OMat, first guess at the structure, which DFT may not use (10 atoms): 13 s on 4 vCPUs (AMD EPYC).", "The learned potential PET-OMat, screening and relaxations of candidate slabs, 3 runs (at most 128 atoms): from 2.0 min (1 face) to 9.4 min (12 faces) on 16 vCPUs (AMD EPYC), summing to 14 min.", "r²SCAN single point, 7 runs (cell with vacuum): from 14 s (50 atoms, 16 k-points) to 38 s (100 atoms, 8 k-points) on 16 vCPUs (AMD EPYC), summing to 2.6 min.", "r²SCAN single point, 10 runs: from 8 s (10 atoms, 96 k-points) to 44 s (50 atoms, 16 k-points, cell with vacuum) on 4 vCPUs (AMD EPYC), summing to 3.4 min.", "r²SCAN relaxation in a fixed cell, 8 runs (cell with vacuum): from 11 s (30 atoms, 9 k-points, 7 steps) to 1.9 min (100 atoms, 6 k-points, 13 steps) on 16 vCPUs (AMD EPYC), summing to 4.7 min.", "r²SCAN single point with band energies, 4 runs (cell with vacuum): from 24 s (50 atoms, 16 k-points, bands at 17 k-points) to 2.1 min (100 atoms, 8 k-points, bands at 18 k-points) on 16 vCPUs (AMD EPYC), summing to 4.1 min.", "r²SCAN single point with band energies (10 atoms, 75 k-points, bands at 1 k-point): 6 s on 4 vCPUs (AMD EPYC).", "HSE06 single point with band energies (10 atoms, 75 k-points, bands at 3 k-points): 12 s on 16 vCPUs (AMD EPYC).", "HSE06 single point, 2 runs (30 atoms, 9 k-points, cell with vacuum): 35 to 37 s each on 16 vCPUs (AMD EPYC).", "Together these used 7.3 vCPU-hours.", "These runs were for 4 cuts of its faces together."]}}